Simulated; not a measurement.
{"film": "Ir", "face": "Ir(111)", "precursor": "Ir(EtCp)(cod)", "co_reactants": ["HI", "H2"], "abbreviations": {"EtCpH": "1-ethylcyclopentadiene, C7H10", "EtCp": "ethylcyclopentadienyl, C7H9", "cod": "1,5-cyclooctadiene, C8H12"}, "about": "A calculated cycle of thermal atomic layer deposition (ALD), in growth on one face of the film itself, so it says nothing of nucleation on another material. Its values are calculated, and use a measurement only where they say so. The precursor and the process may never have been tried, and volatility wasn't calculated. * marks an adsorbed species, (g) a gas and (s) a solid. Formulas show which atoms are joined, and no multiple bonds.", "caveat": "In rev-vdW-DF2's tests of this slab with Cl, CO and an adatom, a finer k-mesh than the energies' moved an energy of adsorption by up to 0.02 eV (1.0%), a wider cell (where the site was the same) by 0.05 eV (2.3%), and more held layers by 0.06 eV (2.9%), where the percentages are of those energies' mean size.", "series": ["Thermal ALD on Ir(111) with HI and then H2, in which the metal's precursor changes", "Thermal ALD on Ir(111) from Ir(EtCp)(cod), in which the co-reactant changes", "Thermal ALD from Ir(EtCp)(cod) and HI and then H2, in which the film or its face changes"], "conditions": "Ir(EtCp)(cod) at 10 Pa for 2 s, then HI at 100 Pa for 10 s, then H2 at 100 Pa for 10 s, each followed by 5 s in vacuum.", "method": {"slab": "The slab was cut from the crystal at rev-vdW-DF2's lattice (a = 3.859 Å), and is 11.1 Å thick, with its lowest 67% of atoms held.", "dft": "Plane-wave PAW DFT in our DFT code. Each adsorbed fragment and each step was calculated alone on a slab about 11 to 14 Å wide. Learned potentials proposed poses and paths, and rev-vdW-DF2 gave the structures and the adsorbates' harmonic vibrations. r²SCAN+rVV10, optB88-vdW and RPBE are single points on those. optB88-vdW is close kin to rev-vdW-DF2, so their agreement shows little. RPBE has no dispersion, and can leave a molecule unbound on those structures, which acts as a false barrier to its landing, so its kinetics means little for bulky precursors.", "network": "The steps were listed by rule: the loss of each ligand, the scissions of small fragments, chosen transfers of H and of ligands, and the ways to volatile products. A step outside that list may be faster. A metal complex or silane that any of our cycles doses is taken only in the pose in which it lands, even where a step makes it on the face. Some have a form that is lower by 0.2 to about 2 eV, so such a step can be far too slow. A larger ligand breaks down only by the one or two routes that a rough search with the learned potential PET-MAD found easiest, and takes H in one order. That choice matters: for one Ru precursor, adding other cycles' carbon fragments cut the growth 7 to 600 times, and the precursor's own deposition thousands of times.", "rates": "Harmonic transition-state theory, on the adsorbates' own modes less a saddle's lowest, with those under 50 cm⁻¹ raised to that, and ideal gases with their full entropy. There's no tunnelling, and equivalent paths count once. Diffusion and a molecule's landing in its adsorbed state are assumed to have no barrier. An atom joins or leaves a solid, with no barrier, as a bare adatom. On a flat face a lone one usually lies well above the solid, so the last ligand may leave more easily at a real step or island. A metal atom can also do so with one of the face's O, as at a kink, and in a further run with one halogen. Either can give etching, which may or may not be real. Where DFT's layers of a compound film's own elements, or of Al or Zn, gather into islands, atoms also pass straight between those and the solids, which can speed etching as well as growth, though a step's values are a lone adatom's. Other atoms first have to leave theirs.", "simulation": "Our own mean-field rate equations, with 15 sites a nm² and nothing fitted to measurements, ran from the clean face for up to 100 cycles. Residues can go on building up for thousands, so even a growth that isn't marked as still changing may later fall, or stop. By-products never return, one with a metal, Si or B but no C or H leaves no faster than its vapour pressure in that functional allows (where it isn't also a reactant, and the calculated solids and 100 Pa of O2 can make it up; RPBE's is often many powers of ten above the others', and can give false etching), and the face keeps its structure. In a cycle, residues stay on top and block the face, and a solid that their chemical potentials favour is only noted. The precursor was also run by itself, on the steps that all its cycles on this face share, and once more with its metal's carbides, nitrides, oxides and phosphides free to grow and one atomic layer of the film within reach. Any carbon of its own can also become graphite, with no barrier, in a third such run, and in no other. In those three its own O, and its N except on a nitride, are crowded as its other fragments are. No other solid has a surface of its own, so the model can miss the growth of an oxide that ends a real window. The cycles ended sooner only where they repeated exactly, or were very slow to integrate. Any others are marked as still changing if their deposit varied by over 5% plus 0.005 atoms a nm² in the last 30, unless they swing. A swing's mean can depend on the time steps. Bare foreign adatoms that are under 1e-20 a site name no solid, unless the face also holds islands of them, or bare carbon chains.", "crowding": "A fragment's binding weakens as in DFT's layers of it, or of one with the same two or more atoms other than H, and steeply beyond the densest, which a small cell can make too sharp for a large ligand. Any other, and NH3, is raised by the layer's spreading pressure times its van der Waals footprint, and if it's volatile by at most its binding. Any attraction in DFT's layers is left out, unless single atoms gather into islands. A gas with a calculated vapour pressure counts as volatile above 1e-4 Pa, a sharp switch that can itself start or stop the growth. Only this cycle's own layers lend their curves, so another cycle on this face may crowd the same fragment differently. A molecule that may lie on top of the layer takes almost no room, so one that evaporates slowly can pile up past a layer. A metal complex's saddle is raised as its reactants are, and any other by the mean of its two sides. There are no hydrogen bonds between unlike species, so NH3 and H2O are hindered too much. In 5678 of our rev-vdW-DF2 calculations of a fragment or a saddle in a layer of another, made after this rule was chosen, the mean rise was 0.52 eV, and 0.80 eV by this rule, whose mean error was 0.50 eV (77% of the rises' mean size). 40% of those layers were of O, CO, Cl or F, and 75% on pure metals. A full layer can jam, since a step's products need their whole size in it, which can give a false lack of growth. Growth can be very sensitive to those sizes: making one residue 7% smaller cut one cycle's a hundredfold, and giving fragments that differ only in H their own sizes, in place of one, moved some onsets by over 200 K, in several functionals alike. The model also assumes that H crowds only H, that bare metal atoms crowd only each other, that a co-reactant's own O, N, halogen, Si, B, Al or Zn species crowd only each other (but for O beside a halide or oxide precursor), and that all the rest crowd each other. In DFT's layers those groups do crowd each other. The assumption stands in for a real layer's defects and for reactions on top of it, so the groups' amounts can add up to more than a real face holds. One further run has a single group. Where a layer was calculated in two cells, and its lone fragment binds more strongly in the wider one than in the narrower, that gain is left out, as is any smaller repulsion."}, "checks_against_measurements": ["This model missed our pass mark against published processes (70% of each outcome right, and temperatures within 50 K, better than guessing their median and 75% in order). So did an earlier version, whose cases guided its changes. It ran at its own doses, on flat faces, and is fitted to no case, but wasn't built blind to any. Growth counted, self-limited or not, at any temperature that the paper tried, unless one foreign solid stayed favoured. The figures are rev-vdW-DF2's. Its new cases are too few for a pass. Of 6 processes that grew the metal, it grew it in 3, but all of those are just old cases with one more dose. In 6 that grew an oxide or a nitride, it grew no metal, but nothing else either. For 7 precursors, its temperatures of decomposition were a mean 219 K from the published ones (42% of the absolute temperature; +162 K with its sign), or 120 K (23%; +40 K) if their carbon can become graphite, against 85 K for guessing their median. Many of the published ones are only upper bounds, and one is disputed. On the old cases, which are no test of the changes, it grew the metal in 19 of the 24 that did (RPBE in 4, and rev-vdW-DF2 in 2 if every adsorbate crowds every other), and wrongly in 3 of the 11 that didn't. It was off by 78 K (16%; +58 K) in 18 lowest reported temperatures of growth, against 47 K for guessing, and by 267 K (50%; +255 K) in 8 of decomposition, or 126 K (24%; +37 K) with graphite, against 86 K. Temperatures outside 50 to 650 °C count as those ends, and without graphite 9 of the 15 precursors didn't decompose below 650 °C. Most of the processes that grew the metal burn the ligands of Ru, Rh or Ir, and none confirms the model's growth from a chloride, or of a silicide or an aluminide.", "Against the tabulated enthalpies of 26 whole reactions of 12 precursors (halides, carbonyls and RuO₄), for each molecule of precursor, the mean absolute error was 1.57 eV (47% of the mean size) in rev-vdW-DF2, 1.59 (47%) in r²SCAN+rVV10, 1.94 (57%) in optB88-vdW and 1.76 (52%) in RPBE. Every one was too far uphill in every method, so the methods' spread doesn't show this error. VASP repeated three of them in all but RPBE, and was a further 0.05 to 0.36 eV uphill (2% to 13% of the error). In rev-vdW-DF2, 93 differences between them of over 0.3 eV (5.1 on average) were 15% off, and 95% had the right sign. So rev-vdW-DF2 missed our pass mark (0.5 eV and 15%). For 3 that burn two precursors' ligands, the mean absolute error was 5.53 eV (8.9% of the mean size) in rev-vdW-DF2, 4.46 (7.1%) in r²SCAN+rVV10, 5.67 (9.1%) in optB88-vdW and 4.88 (7.8%) in RPBE. So rev-vdW-DF2 missed our pass mark (the same).", "Against 15 barriers of small molecules on Ru, Rh, Ir and NiAl, derived from measurements (three are those of functionals that match molecular beams, one of them RPBE), the mean absolute error was 0.41 eV (46% of the mean size) in rev-vdW-DF2, 0.50 (55%) in r²SCAN+rVV10, 0.35 (39%) in optB88-vdW and 0.16 (18%) in RPBE. On average rev-vdW-DF2 put the 7 from the gas 0.56 eV (77%) too low, the 5 splittings on the surface 0.29 eV (31%) too low and the 3 recombinations 0.28 eV (22%) too high. In rev-vdW-DF2, 29 differences between them of over 0.2 eV (0.87 on average) were 58% off, and 86% had the right sign. So rev-vdW-DF2 missed our pass mark (0.2 eV and 25%, with differences under 50% off and 85% right in sign). RPBE met it. Trends between faces are barely tested. No measured case had a halogen, a precursor or a large ligand, or was on Mo or a silicide.", "Against 9 binding energies of H, O and small molecules on Ru, Rh and Ir, derived from measurements, the mean absolute error was 0.33 eV (29% of the mean size) in rev-vdW-DF2, 0.49 (43%) in r²SCAN+rVV10, 0.33 (29%) in optB88-vdW and 0.29 (25%) in RPBE. In rev-vdW-DF2, all of them were too strong. RPBE's error is mostly that of NH₃ and two alkanes, which it binds too weakly or not at all. In rev-vdW-DF2, 7 differences between them of over 0.2 eV (0.61 on average) were 25% off, and 100% had the right sign. So rev-vdW-DF2 missed our pass mark (0.2 eV and 25%, with differences under 50% off and 85% right in sign). Trends between faces are barely tested. No measured case had a halogen, a precursor or a large ligand, or was on Mo or a compound."], "this_network": {"fragments": 79, "steps": {"with a saddle": 88, "with no saddle on their lowest proposed path": 2, "with an estimated top": 4, "dropped, since a fragment of theirs falls apart by itself": 2}, "layers": 9}, "how_steps_are_given": "Each functional's list is the reaction energy and the barrier (electronic, in eV), and log10 of the rate constant per second at 200, 300 and 400 °C. All are for the bare face, and count from reactants that lie apart, so crowding changes them. A rate is the constant times each reactant's coverage, and a landing's is for one site at its dose's pressure. The bonds and the prefactor are rev-vdW-DF2's, and the prefactor goes with the electronic barrier at 300 °C. The lists of fastest steps rank only scissions, chosen transfers and desorption, and not additions or most other reverse steps, which may be faster.", "cycle": {"simulation": "rev-vdW-DF2's at 375 °C", "outcome": "self-limited growth, with solid C favoured", "its last cycle's balance for each Ir atom, to two figures, without traces but with side reactions, which an endless supply of gas can make huge": "Ir(EtCp)(cod)(g) + 460000 HI(g) → Ir(s) + 1.6 C2H4(g) + 230000 H2(g) + 230000 I2(g) + 12 CH4(g) + 29 I(g)", "doubt": "For its gases to leave at 375 °C, the model's crowding has to weaken their binding: I2's by at least 1.8 eV and I's by at least 1.1 eV. On a real face they may stay, or react in another way.", "route": "One closed route along that cycle's net flows, for one unit of Ir. Others run beside it, so its net reaction needn't be the balance. On balance this route takes up no HI.", "net": {"reaction": "Ir(EtCp)(cod)(g) + 39/2 H2(g) → Ir(s) + 15 CH4(g)", "electronic energy, and free energy at 200, 300 and 400 °C with each gas at 1 bar, in eV": {"rev-vdW-DF2": [-15.39, -10.68, -10.27, -9.79], "r²SCAN+rVV10": [-17.28, -12.56, -12.15, -11.68], "optB88-vdW": [-15.37, -10.66, -10.25, -9.77], "RPBE": [-17.68, -12.97, -12.56, -12.08]}, "agreement": "The functionals agree on the sign at 300 °C, where they differ by up to 2.31 eV, or 20% of its mean size.", "by_other_methods": {"about": "Enthalpy at 298 K, partly from measurement. The gases and the solid's free atoms are in each method, in Gaussians, with rev-vdW-DF2's vibrations. The atoms condense by their elements' measured enthalpies of sublimation (CRC Handbook, 2000), and a compound forms from its elements in rev-vdW-DF2. It has no spin–orbit coupling, whose lowering of a heavy atom would put deposition further downhill. No rate or simulation uses it. Against the tabulated enthalpies of 12 reductions of gaseous halides and oxides by H₂, the mean absolute error was 0.46 eV (20% of the mean size) in ωB97M-V, 0.55 (23%) in ωB97M(2) and 0.35 (15%) in CCSD(T). So ωB97M-V missed our pass mark (0.5 eV and 15%). On the 26 reactions by which the slabs' methods were checked, the mean absolute error was 0.72 eV (21% of the mean size) in ωB97M-V, 0.85 (25%) in ωB97M(2) and 0.32 (9.4%) in CCSD(T). On the 3 that burn ligands, the mean absolute error was 1.68 eV (2.7% of the mean size) in ωB97M-V, 1.68 (2.7%) in ωB97M(2) and 0.32 (2.1%) in CCSD(T) (on the 1 that gave a value). No scored case had Rh or Ir.", "enthalpy_at_25_°C_eV": {"CCSD(T)": -13.17, "ωB97M-V": -13.89, "ωB97M(2)": -13.01}}}, "doses": [{"dose": "Ir(EtCp)(cod)", "sum": "Ir(EtCp)(cod)(g) → Ir(s) + 3/2 CCHCHCCHC* + 3/2 CCHCHC* + 27/4 H2(g)", "steps": [{"step": "Ir(EtCp)(cod)(g) → Ir(EtCp)(cod)*", "rev-vdW-DF2": [-1.34, 0.0, 3.6, 3.6, 3.5], "r²SCAN+rVV10": [-1.66, 0.0, 3.6, 3.6, 3.5], "optB88-vdW": [-1.46, 0.0, 3.6, 3.6, 3.5], "RPBE": [0.24, 0.24, -4.7, -4.1, -3.6]}, {"step": "Ir(EtCp)(cod)* → Ir(cyclo[CCH2CH2CHCHCH2CH2CH])(EtCp)* + H*", "rev-vdW-DF2": [-2.6, 0.51, 9.6, 10.2, 10.7], "r²SCAN+rVV10": [-3.0, 0.4, 10.8, 11.1, 11.4], "optB88-vdW": [-2.39, 0.58, 8.9, 9.6, 10.2], "RPBE": [-0.9, 1.08, 3.6, 5.2, 6.4], "bonds_at_the_saddle": "C–H 1.68 Å", "log10_prefactor": 14.7}, {"step": "Ir(cyclo[CCH2CH2CHCHCH2CH2CH])(EtCp)* → Ir(EtCp)* + cyclo[CCH2CH2CHCHCH2CH2CH]*", "note": "Its lowest proposed path had no saddle. Any further barrier is the height of a pose on that path over the lowest one.", "rev-vdW-DF2": [0.03, 1.37, 0.2, 2.8, 4.6], "r²SCAN+rVV10": [0.0, 1.45, -0.6, 2.0, 4.0], "optB88-vdW": [0.03, 1.33, 0.7, 3.1, 4.9], "RPBE": [-0.43, 1.27, 1.3, 3.6, 5.3], "log10_prefactor": 14.8}, {"step": "cyclo[CCH2CH2CHCHCH2CH2CH]* → cyclo[CCH2CH2CHCCH2CH2CH]* + H*", "rev-vdW-DF2": [-0.47, 0.14, 12.6, 12.7, 12.7], "r²SCAN+rVV10": [-0.57, 0.07, 13.0, 13.1, 13.1], "optB88-vdW": [-0.37, 0.25, 11.4, 11.7, 11.8], "RPBE": [-0.28, 0.3, 10.9, 11.2, 11.5], "bonds_at_the_saddle": "C–H 1.40 Å", "log10_prefactor": 13.9}, {"step": "cyclo[CCH2CH2CHCCH2CH2CH]* → cyclo[CCH2CH2CHCCHCH2CH]* + H*", "rev-vdW-DF2": [-0.38, 0.32, 10.5, 11.0, 11.3], "r²SCAN+rVV10": [-0.43, 0.3, 10.7, 11.1, 11.4], "optB88-vdW": [-0.33, 0.41, 9.6, 10.2, 10.7], "RPBE": [-0.3, 0.4, 9.7, 10.3, 10.7], "bonds_at_the_saddle": "C–H 1.51 Å", "log10_prefactor": 13.8}, {"step": "cyclo[CCH2CH2CHCCHCH2CH]* → cyclo[CCCH2CH2CCHCH2CH]* + H*", "rev-vdW-DF2": [-0.29, 0.32, 10.6, 11.1, 11.4], "r²SCAN+rVV10": [-0.42, 0.21, 11.7, 12.0, 12.2], "optB88-vdW": [-0.24, 0.41, 9.7, 10.3, 10.8], "RPBE": [-0.27, 0.36, 10.2, 10.8, 11.2], "bonds_at_the_saddle": "C–H 1.46 Å", "log10_prefactor": 13.9}, {"step": "Ir(EtCp)* → Ir(cyclo[C(CHCH3)CHCHCHCH])* + H*", "rev-vdW-DF2": [0.16, 0.78, 5.8, 7.0, 7.9], "r²SCAN+rVV10": [0.04, 0.83, 5.3, 6.6, 7.5], "optB88-vdW": [0.23, 0.81, 5.5, 6.8, 7.7], "RPBE": [0.61, 0.95, 4.0, 5.5, 6.6], "bonds_at_the_saddle": "C–H 1.87 Å", "log10_prefactor": 13.9}, {"step": "cyclo[CCCH2CH2CCHCH2CH]* → cyclo[CCCH2CH2CCCH2CH]* + H*", "rev-vdW-DF2": [-0.07, 0.69, 6.9, 8.0, 8.8], "r²SCAN+rVV10": [-0.18, 0.62, 7.6, 8.6, 9.3], "optB88-vdW": [-0.02, 0.77, 6.0, 7.3, 8.2], "RPBE": [-0.04, 0.74, 6.3, 7.5, 8.4], "bonds_at_the_saddle": "C–H 1.39 Å", "log10_prefactor": 14.0}, {"step": "Ir(cyclo[C(CHCH3)CHCHCHCH])* → Ir* + cyclo[C(CHCH3)CHCHCHCH]*", "rev-vdW-DF2": [-0.03, 0.7, 2.7, 4.2], "r²SCAN+rVV10": [-0.05, 1.29, -0.6, 1.7, 3.3], "optB88-vdW": [0.04, 0.7, 2.7, 4.2], "RPBE": [0.49, 1.71, -5.0, -2.0, 0.2], "bonds_at_the_saddle": "Ir–C 2.68 Å", "log10_prefactor": 13.0}, {"step": "cyclo[CCCH2CH2CCCH2CH]* → CCH2CH2CCCH2CHC*", "rev-vdW-DF2": [-0.8, 1.03, 2.8, 4.6, 5.9], "r²SCAN+rVV10": [-0.93, 1.01, 2.9, 4.7, 6.0], "optB88-vdW": [-0.78, 1.07, 2.3, 4.3, 5.6], "RPBE": [-0.93, 1.03, 2.8, 4.6, 5.9], "bonds_at_the_saddle": "C–C 1.93 Å", "log10_prefactor": 13.6}, {"step": "CCH2CH2CCCH2CHC* → CCH2CH2CCCHCHC* + H*", "rev-vdW-DF2": [0.07, 1.09, 3.6, 5.4, 6.6], "r²SCAN+rVV10": [0.11, 1.2, 2.4, 4.3, 5.7], "optB88-vdW": [0.02, 1.11, 3.4, 5.1, 6.4], "RPBE": [0.02, 1.12, 3.2, 5.0, 6.3], "bonds_at_the_saddle": "C–H 1.46 Å", "log10_prefactor": 14.9}, {"step": "cyclo[C(CHCH3)CHCHCHCH]* → cyclo[C(CHCH2)CHCHCHCH]* + H*", "rev-vdW-DF2": [-0.11, 0.69, 6.5, 7.6, 8.4], "r²SCAN+rVV10": [-0.17, 0.67, 6.8, 7.9, 8.6], "optB88-vdW": [-0.03, 0.81, 5.4, 6.7, 7.6], "RPBE": [0.09, 0.87, 4.6, 6.1, 7.1], "bonds_at_the_saddle": "C–H 1.48 Å", "log10_prefactor": 13.7}, {"step": "cyclo[C(CHCH2)CHCHCHCH]* → cyclo[C(CHCH)CHCHCHCH]* + H*", "rev-vdW-DF2": [0.07, 0.71, 6.8, 8.0, 8.8], "r²SCAN+rVV10": [-0.05, 0.63, 7.7, 8.7, 9.4], "optB88-vdW": [0.15, 0.82, 5.6, 7.0, 7.9], "RPBE": [0.12, 0.77, 6.1, 7.4, 8.3], "bonds_at_the_saddle": "C–H 1.47 Å", "log10_prefactor": 14.2}, {"step": "CCH2CH2CCCHCHC* → CCH2CH2C* + CCHCHC*", "rev-vdW-DF2": [-0.35, 1.54, -2.4, 0.3, 2.3], "r²SCAN+rVV10": [-0.51, 1.61, -3.2, -0.3, 1.7], "optB88-vdW": [-0.17, 1.6, -3.1, -0.3, 1.8], "RPBE": [-0.23, 1.59, -3.0, -0.1, 1.9], "bonds_at_the_saddle": "C–C 1.94 Å", "log10_prefactor": 13.9}, {"step": "cyclo[C(CHCH)CHCHCHCH]* → cyclo[C(CHC)CHCHCHCH]* + H*", "rev-vdW-DF2": [0.06, 0.56, 8.6, 9.4, 10.0], "r²SCAN+rVV10": [0.03, 0.53, 8.9, 9.7, 10.3], "optB88-vdW": [0.1, 0.62, 8.0, 8.9, 9.6], "RPBE": [0.09, 0.58, 8.3, 9.2, 9.8], "bonds_at_the_saddle": "C–H 1.54 Å", "log10_prefactor": 14.3}, {"step": "cyclo[C(CHC)CHCHCHCH]* → cyclo[C(CHC)CCHCHCH]* + H*", "rev-vdW-DF2": [0.53, 1.11, 2.8, 4.6, 5.9], "r²SCAN+rVV10": [0.48, 1.11, 2.7, 4.6, 5.9], "optB88-vdW": [0.61, 1.22, 1.5, 3.6, 5.0], "RPBE": [0.58, 1.19, 1.9, 3.9, 5.3], "bonds_at_the_saddle": "C–H 1.56 Å", "log10_prefactor": 14.3}, {"step": "cyclo[C(CHC)CCHCHCH]* → cyclo[C(CHC)CCCHCH]* + H*", "rev-vdW-DF2": [0.47, 1.09, 3.6, 5.5, 6.9], "r²SCAN+rVV10": [0.55, 1.16, 3.0, 5.0, 6.4], "optB88-vdW": [0.32, 1.01, 4.5, 6.3, 7.5], "RPBE": [0.08, 0.84, 6.3, 7.8, 8.8], "bonds_at_the_saddle": "C–H 1.49 Å", "log10_prefactor": 15.2}, {"step": "cyclo[C(CHC)CCCHCH]* → CCHCHC(C)CHC*", "note": "Its top is the highest of several saddles.", "rev-vdW-DF2": [-0.96, 0.18, 11.5, 11.8, 12.0], "r²SCAN+rVV10": [-1.16, 0.16, 11.7, 11.9, 12.1], "optB88-vdW": [-0.8, 0.26, 10.6, 11.0, 11.3], "RPBE": [-0.69, 0.26, 10.6, 11.0, 11.3], "bonds_at_the_saddle": "C–C 1.81 Å", "log10_prefactor": 13.3}, {"step": "CCHCHC(C)CHC* → CCHCHCCHC* + C*", "rev-vdW-DF2": [0.07, 1.46, -2.2, 0.4, 2.3], "r²SCAN+rVV10": [-0.01, 1.42, -1.8, 0.8, 2.6], "optB88-vdW": [0.04, 1.51, -2.7, 0.1, 2.0], "RPBE": [0.05, 1.61, -3.8, -0.9, 1.2], "bonds_at_the_saddle": "C–C 2.71 Å", "log10_prefactor": 13.3}, {"step": "CCH2CH2C* → CCH2CHC* + H*", "rev-vdW-DF2": [0.28, 0.99, 3.7, 5.4, 6.5], "r²SCAN+rVV10": [0.16, 0.93, 4.4, 5.9, 6.9], "optB88-vdW": [0.35, 1.08, 2.8, 4.6, 5.9], "RPBE": [0.43, 1.15, 2.1, 4.0, 5.3], "bonds_at_the_saddle": "C–H 1.63 Å", "log10_prefactor": 14.1}, {"step": "CCH2CHC* → CCHCHC* + H*", "rev-vdW-DF2": [-0.14, 0.8, 5.8, 7.1, 8.0], "r²SCAN+rVV10": [-0.23, 0.75, 6.4, 7.6, 8.4], "optB88-vdW": [-0.08, 0.9, 4.8, 6.2, 7.3], "RPBE": [-0.02, 0.93, 4.5, 6.0, 7.0], "bonds_at_the_saddle": "C–H 1.47 Å", "log10_prefactor": 14.1}, {"step": "C* + H* → CH*", "times": "1/2", "rev-vdW-DF2": [-0.47, 0.63, 6.5, 7.6, 8.4], "r²SCAN+rVV10": [-0.37, 0.68, 6.0, 7.2, 8.1], "optB88-vdW": [-0.5, 0.66, 6.2, 7.3, 8.2], "RPBE": [-0.54, 0.62, 6.6, 7.7, 8.5], "bonds_at_the_saddle": "C–H 1.53 Å", "log10_prefactor": 13.2}, {"step": "CCHCHC* + CH* → CHCCHCHC*", "times": "1/2", "note": "Its lowest proposed path had no saddle. Any further barrier is the height of a pose on that path over the lowest one.", "rev-vdW-DF2": [0.46, -1.8, 0.8, 2.7], "r²SCAN+rVV10": [0.66, 1.61, -4.1, -1.0, 1.1], "optB88-vdW": [0.28, 1.27, -0.4, 2.0, 3.6], "RPBE": [0.27, 1.25, -0.3, 2.1, 3.7], "log10_prefactor": 13.1}, {"step": "CHCCHCHC* + C* → CCHCHCCHC*", "times": "1/2", "rev-vdW-DF2": [-0.17, 1.11, 1.1, 3.2, 4.6], "r²SCAN+rVV10": [-0.1, 1.21, 0.0, 2.3, 3.9], "optB88-vdW": [-0.2, 1.07, 1.6, 3.5, 4.9], "RPBE": [-0.21, 1.1, 1.3, 3.3, 4.8], "bonds_at_the_saddle": "C–C 2.23 Å", "log10_prefactor": 13.0}, {"step": "2 H* → H2*", "times": "27/4", "rev-vdW-DF2": [0.96, 1.01, 4.0, 6.0, 7.3], "r²SCAN+rVV10": [1.18, 1.19, 2.2, 4.4, 6.0], "optB88-vdW": [0.88, 0.95, 4.7, 6.5, 7.8], "RPBE": [0.77, 0.93, 4.9, 6.7, 7.9], "bonds_at_the_saddle": "H–H 0.76 Å", "log10_prefactor": 14.9}, {"step": "H2* → H2(g)", "times": "27/4", "rev-vdW-DF2": [0.05, 0.05, 11.1, 11.0, 11.0], "r²SCAN+rVV10": [0.06, 0.06, 11.0, 10.9, 10.9], "optB88-vdW": [0.06, 0.06, 11.0, 10.9, 10.9], "RPBE": [-0.02, 0.0, 11.8, 11.6, 11.5], "log10_prefactor": 11.4}, {"step": "Ir* → Ir(s)", "reaction_energy_eV": {"rev-vdW-DF2": -1.83, "r²SCAN+rVV10": -1.93, "optB88-vdW": -1.73, "RPBE": -1.72}}]}, {"dose": "H2", "sum": "3/2 CCHCHCCHC* + 3/2 CCHCHC* + 105/4 H2(g) → 15 CH4(g)", "steps": [{"step": "CCHCHCCHC* → CHCCHCHC* + C*", "times": "3/2", "rev-vdW-DF2": [0.17, 1.29, -0.2, 2.1, 3.8], "r²SCAN+rVV10": [0.1, 1.31, -0.5, 1.9, 3.6], "optB88-vdW": [0.2, 1.27, -0.1, 2.2, 3.9], "RPBE": [0.21, 1.31, -0.4, 1.9, 3.6], "bonds_at_the_saddle": "C–C 2.23 Å", "log10_prefactor": 13.4}, {"step": "CHCCHCHC* → CCHCHC* + CH*", "times": "3/2", "note": "Its lowest proposed path had no saddle. Any further barrier is the height of a pose on that path over the lowest one.", "rev-vdW-DF2": [-0.46, 3.3, 4.9, 6.1], "r²SCAN+rVV10": [-0.66, 0.95, 3.2, 4.9, 6.1], "optB88-vdW": [-0.28, 0.99, 2.8, 4.5, 5.8], "RPBE": [-0.27, 0.98, 2.9, 4.6, 5.8], "log10_prefactor": 13.2}, {"step": "CCHCHC* → CHCHC* + C*", "times": "3", "rev-vdW-DF2": [0.53, 1.65, -3.9, -0.9, 1.2], "r²SCAN+rVV10": [0.42, 1.69, -4.3, -1.3, 0.9], "optB88-vdW": [0.54, 1.65, -4.0, -0.9, 1.2], "RPBE": [0.57, 1.69, -4.3, -1.2, 0.9], "bonds_at_the_saddle": "C–C 2.13 Å", "log10_prefactor": 13.6}, {"step": "CHCHC* → CHC* + CH*", "times": "3", "rev-vdW-DF2": [0.0, 1.27, 0.6, 2.9, 4.5], "r²SCAN+rVV10": [-0.08, 1.32, 0.2, 2.5, 4.1], "optB88-vdW": [0.05, 1.3, 0.4, 2.7, 4.3], "RPBE": [0.01, 1.29, 0.5, 2.8, 4.4], "bonds_at_the_saddle": "C–C 2.00 Å", "log10_prefactor": 14.1}, {"step": "H2(g) → H2*", "times": "105/4", "rev-vdW-DF2": [-0.05, 0.0, 5.8, 5.7, 5.7], "r²SCAN+rVV10": [-0.06, 0.0, 5.8, 5.7, 5.7], "optB88-vdW": [-0.06, 0.0, 5.8, 5.7, 5.7], "RPBE": [0.02, 0.02, 5.8, 5.7, 5.7]}, {"step": "H2* → 2 H*", "times": "105/4", "rev-vdW-DF2": [-0.96, 0.06, 10.7, 10.8, 10.9], "r²SCAN+rVV10": [-1.18, 0.0, 11.3, 11.3, 11.3], "optB88-vdW": [-0.88, 0.07, 10.6, 10.7, 10.8], "RPBE": [-0.77, 0.16, 9.6, 9.9, 10.1], "bonds_at_the_saddle": "H–H 0.76 Å", "log10_prefactor": 11.3}, {"step": "CHC* + H* → C2H2*", "times": "3", "rev-vdW-DF2": [-0.56, 0.78, 5.0, 6.4, 7.4], "r²SCAN+rVV10": [-0.46, 0.82, 4.5, 6.0, 7.1], "optB88-vdW": [-0.61, 0.83, 4.4, 5.9, 7.0], "RPBE": [-0.61, 0.81, 4.7, 6.1, 7.1], "bonds_at_the_saddle": "C–H 1.48 Å", "log10_prefactor": 13.2}, {"step": "C2H2* → 2 CH*", "times": "3", "rev-vdW-DF2": [-0.63, 0.63, 6.7, 7.7, 8.5], "r²SCAN+rVV10": [-0.71, 0.61, 6.9, 7.9, 8.7], "optB88-vdW": [-0.56, 0.67, 6.2, 7.4, 8.2], "RPBE": [-0.58, 0.66, 6.4, 7.5, 8.3], "bonds_at_the_saddle": "C–C 2.33 Å", "log10_prefactor": 13.3}, {"step": "C* + H* → CH*", "times": "9/2", "values": "as above"}, {"step": "CH* + H* → CH2*", "times": "15", "rev-vdW-DF2": [0.74, 0.82, 3.5, 5.1, 6.3], "r²SCAN+rVV10": [0.85, 0.91, 2.5, 4.3, 5.6], "optB88-vdW": [0.67, 0.78, 3.9, 5.5, 6.5], "RPBE": [0.67, 0.77, 4.0, 5.5, 6.6], "bonds_at_the_saddle": "C–H 1.13 Å", "log10_prefactor": 12.3}, {"step": "CH2* + H* → CH3*", "times": "15", "rev-vdW-DF2": [0.09, 0.4, 8.4, 9.2, 9.7], "r²SCAN+rVV10": [0.17, 0.41, 8.4, 9.1, 9.7], "optB88-vdW": [0.0, 0.43, 8.1, 8.9, 9.5], "RPBE": [-0.06, 0.39, 8.6, 9.3, 9.8], "bonds_at_the_saddle": "C–H 1.51 Å", "log10_prefactor": 12.7}, {"step": "CH3* + H* → CH4*", "times": "15", "rev-vdW-DF2": [0.13, 0.71, 5.5, 6.8, 7.7], "r²SCAN+rVV10": [0.25, 0.75, 5.1, 6.5, 7.4], "optB88-vdW": [0.08, 0.77, 4.9, 6.3, 7.3], "RPBE": [-0.22, 0.69, 5.7, 7.0, 7.9], "bonds_at_the_saddle": "C–H 1.51 Å", "log10_prefactor": 13.0}, {"step": "CH4* → CH4(g)", "times": "15", "rev-vdW-DF2": [0.14, 0.14, 11.4, 11.5, 11.5], "r²SCAN+rVV10": [0.19, 0.19, 10.9, 11.0, 11.1], "optB88-vdW": [0.18, 0.18, 11.0, 11.1, 11.2], "RPBE": [-0.09, 0.0, 13.0, 13.1, 13.1], "log10_prefactor": 12.7}]}]}, "competing_reactions": {"fastest_steps_of_each_reactant_and_ligand": {"Ir(EtCp)(cod)*": [{"step": "Ir(EtCp)(cod)* → Ir(cyclo[CCH2CH2CHCHCH2CH2CH])(EtCp)* + H*", "values": "as above"}, {"step": "Ir(EtCp)(cod)* → Ir(cyclo[C(CHCH3)CHCHCHCH])(cod)* + H*", "rev-vdW-DF2": [-2.92, 0.54, 8.8, 9.5, 9.9], "r²SCAN+rVV10": [-3.35, 0.43, 10.0, 10.4, 10.8], "optB88-vdW": [-2.7, 0.67, 7.4, 8.3, 9.0], "RPBE": [-1.21, 1.11, 2.7, 4.4, 5.7], "bonds_at_the_saddle": "C–H 1.53 Å", "log10_prefactor": 14.2}, {"step": "Ir(EtCp)(cod)* → Ir(EtCp)(cod)(g)", "rev-vdW-DF2": [1.34, 1.34, 4.5, 6.8, 8.4], "r²SCAN+rVV10": [1.66, 1.66, 1.1, 4.0, 6.0], "optB88-vdW": [1.46, 1.46, 3.2, 5.7, 7.5], "RPBE": [-0.24, 0.0, 13.0, 13.1, 13.1], "log10_prefactor": 18.6}], "HI*": [{"step": "HI* → H* + I*, with no saddle by assumption", "note": "Many starts of HI* fell apart as they relaxed on the learned potential PET-MAD, so the simulation lets it split and rejoin with no saddle, beside any path that has one. DFT didn't test that.", "reaction_energy_eV": {"rev-vdW-DF2": -1.79, "r²SCAN+rVV10": -2.01, "optB88-vdW": -1.71, "RPBE": -1.63}}, {"step": "HI* → HI(g)", "rev-vdW-DF2": [0.71, 0.71, 7.5, 8.7, 9.5], "r²SCAN+rVV10": [0.86, 0.86, 5.9, 7.3, 8.3], "optB88-vdW": [0.7, 0.7, 7.6, 8.8, 9.5], "RPBE": [0.08, 0.08, 13.0, 13.1, 13.1], "log10_prefactor": 14.9}], "H2*": [{"step": "H2* → H2(g)", "values": "as above"}, {"step": "H2* → 2 H*", "values": "as above"}], "(EtCp)*": [{"step": "(EtCp)* → cyclo[C(CHCH3)CHCHCHCH]* + H*", "rev-vdW-DF2": [-0.56, 0.42, 9.7, 10.3, 10.8], "r²SCAN+rVV10": [-0.69, 0.35, 10.5, 10.9, 11.3], "optB88-vdW": [-0.5, 0.51, 8.7, 9.5, 10.0], "RPBE": [-0.36, 0.56, 8.2, 9.0, 9.7], "bonds_at_the_saddle": "C–H 1.39 Å", "log10_prefactor": 14.0}], "cod*": [{"step": "cod* → cyclo[CCH2CH2CHCHCH2CH2CH]* + H*", "rev-vdW-DF2": [-0.43, 0.13, 12.6, 12.6, 12.6], "r²SCAN+rVV10": [-0.46, 0.09, 13.0, 12.9, 12.9], "optB88-vdW": [-0.35, 0.25, 11.3, 11.5, 11.7], "RPBE": [-0.35, 0.22, 11.5, 11.8, 11.9], "bonds_at_the_saddle": "C–H 1.46 Å", "log10_prefactor": 13.7}, {"step": "cod* → cod(g)", "rev-vdW-DF2": [2.07, 2.07, -2.9, 0.9, 3.6], "r²SCAN+rVV10": [2.54, 2.54, -7.9, -3.2, 0.1], "optB88-vdW": [1.95, 1.95, -1.6, 2.0, 4.5], "RPBE": [-0.05, 0.0, 13.0, 13.1, 13.1], "log10_prefactor": 19.2}]}, "the_precursor_alone": {"about": "One dose and purge of the precursor on the clean face at 400 °C, in rev-vdW-DF2's simulation.", "gases_given_off_less_taken_up_per_nm2": {"H2(g)": 8.6, "Ir(EtCp)(cod)(g)": -1.3}, "left_on_each_nm2": {"CCHCHC*": 2.1, "CCHCHCCHC*": 1.3, "CCHCHC(C)CHC*": 0.38}, "one_of_its_routes": "Ir(EtCp)(cod)(g) → Ir(s) + CCHCHC(C)CHC* + 2 CCHCHC* + 7 H2(g)", "steps": [{"step": "Ir(EtCp)(cod)(g) → Ir(EtCp)(cod)*", "values": "as above"}, {"step": "Ir(EtCp)(cod)* → Ir(cyclo[CCH2CH2CHCHCH2CH2CH])(EtCp)* + H*", "values": "as above"}, {"step": "Ir(cyclo[CCH2CH2CHCHCH2CH2CH])(EtCp)* → Ir(EtCp)* + cyclo[CCH2CH2CHCHCH2CH2CH]*", "values": "as above"}, {"step": "cyclo[CCH2CH2CHCHCH2CH2CH]* → cyclo[CCH2CH2CHCCH2CH2CH]* + H*", "values": "as above"}, {"step": "cyclo[CCH2CH2CHCCH2CH2CH]* → cyclo[CCH2CH2CHCCHCH2CH]* + H*", "values": "as above"}, {"step": "cyclo[CCH2CH2CHCCHCH2CH]* → cyclo[CCCH2CH2CCHCH2CH]* + H*", "values": "as above"}, {"step": "Ir(EtCp)* → Ir(cyclo[C(CHCH3)CHCHCHCH])* + H*", "values": "as above"}, {"step": "cyclo[CCCH2CH2CCHCH2CH]* → cyclo[CCCH2CH2CCCH2CH]* + H*", "values": "as above"}, {"step": "Ir(cyclo[C(CHCH3)CHCHCHCH])* → Ir* + cyclo[C(CHCH3)CHCHCHCH]*", "values": "as above"}, {"step": "cyclo[CCCH2CH2CCCH2CH]* → CCH2CH2CCCH2CHC*", "values": "as above"}, {"step": "CCH2CH2CCCH2CHC* → CCH2CH2CCCHCHC* + H*", "values": "as above"}, {"step": "cyclo[C(CHCH3)CHCHCHCH]* → cyclo[C(CHCH2)CHCHCHCH]* + H*", "values": "as above"}, {"step": "cyclo[C(CHCH2)CHCHCHCH]* → cyclo[C(CHCH)CHCHCHCH]* + H*", "values": "as above"}, {"step": "CCH2CH2CCCHCHC* → CCH2CH2C* + CCHCHC*", "values": "as above"}, {"step": "cyclo[C(CHCH)CHCHCHCH]* → cyclo[C(CHC)CHCHCHCH]* + H*", "values": "as above"}, {"step": "cyclo[C(CHC)CHCHCHCH]* → cyclo[C(CHC)CCHCHCH]* + H*", "values": "as above"}, {"step": "cyclo[C(CHC)CCHCHCH]* → cyclo[C(CHC)CCCHCH]* + H*", "values": "as above"}, {"step": "cyclo[C(CHC)CCCHCH]* → CCHCHC(C)CHC*", "values": "as above"}, {"step": "CCH2CH2C* → CCH2CHC* + H*", "values": "as above"}, {"step": "CCH2CHC* → CCHCHC* + H*", "values": "as above"}, {"step": "2 H* → H2*", "times": "7", "values": "as above"}, {"step": "H2* → H2(g)", "times": "7", "values": "as above"}, {"step": "Ir* → Ir(s)", "values": "as above"}]}, "by_thermodynamics": {"about": "Each reactant's most favourable overall reaction by itself or with the film, whatever its rate, among the calculated solids and this network's gases, by rev-vdW-DF2's free energy at 300 °C.", "Ir(EtCp)(cod)": {"reaction": "Ir(EtCp)(cod)(g) → Ir(s) + 39/4 C(s) + 21/4 CH4(g)", "electronic energy, and free energy at 200, 300 and 400 °C with each gas at 1 bar, in eV": {"rev-vdW-DF2": [-5.79, -8.85, -9.42, -9.96], "r²SCAN+rVV10": [-5.97, -9.03, -9.59, -10.14], "optB88-vdW": [-5.98, -9.04, -9.61, -10.15], "RPBE": [-5.19, -8.25, -8.82, -9.37]}, "agreement": "The functionals agree on the sign at 300 °C, where they differ by up to 0.79 eV, or 8% of its mean size."}, "HI": "none", "H2": "none"}, "decomposition_in_the_gas": {"method": "Single points in Gaussian bases in our DFT code, on PBE0-D3(BJ) structures, for the single steps that a search with the learned potential OrbMol-v2 found likeliest. Saddles have transition-state theory's rates, and bonds that break without one a ceiling, from rejoining at every collision. The rates are for 10 Pa of the vapour in 100 Pa of N2, and are forward ones alone, so less is lost where the products rejoin. Surfaces, chains and routes of several steps aren't counted, and can be far faster. Against 5 measured rates of silanes' and aluminium alkyls' eliminations at high pressure, the rates were off by a mean factor of 18.1 in ωB97M-V, 19.8 in PBE0-D3(BJ) and 86.0 in r²SCAN-D4. As free-energy barriers, in ωB97M-V, 8 differences between them of over 0.2 eV (0.68 on average) were 29% off, and 100% had the right sign. So ωB97M-V missed our pass mark (tenfold, with differences under 50% off and 85% right in sign). No transition metal's rate was checked, nor the slowing at low pressure. These rates aren't in the simulation.", "Ir(EtCp)(cod)": {"fastest_at_400_°C": "Ir(EtCp)(cod) → Ir(cyclo[C(CH2)CHCHCHCH])(cod) + CH3", "doubts": ["A cyclic diene can pass its hydrogens to the metal and on to another ligand, or lose them as H2, in several steps, which the total lacks."], "log10 of a ceiling on the calculated channels' forward rate per second at 200, 300 and 400 °C": {"ωB97M-V": [-18.6, -12.0, -7.3], "PBE0-D3(BJ)": [-16.9, -10.6, -6.1], "r²SCAN-D4": [-13.4, -7.7, -3.7], "ωB97M(2)": [-18.9, -12.2, -7.5]}}, "HI": {"fastest_at_400_°C": "HI → H + I", "log10 of a ceiling on the calculated channels' forward rate per second at 200, 300 and 400 °C": {"ωB97M-V": [-24.1, -18.8, -15.0], "PBE0-D3(BJ)": [-24.3, -18.9, -15.1], "r²SCAN-D4": [-24.6, -19.2, -15.3], "ωB97M(2)": [-24.9, -19.4, -15.6], "CCSD(T)": [-25.1, -19.6, -15.7]}}, "H2": {"fastest_at_400_°C": "H2 → 2 H", "log10 of a ceiling on the calculated channels' forward rate per second at 200, 300 and 400 °C": {"ωB97M-V": [-39.8, -31.6, -25.8], "PBE0-D3(BJ)": [-38.0, -30.1, -24.5], "r²SCAN-D4": [-39.4, -31.3, -25.6], "ωB97M(2)": [-39.8, -31.6, -25.8], "CCSD(T)": [-40.2, -31.9, -26.1]}}}}, "simulated_growth": {"about": "Simulated every 25 °C. Growth is the metal's atoms a nm² in the last cycle, and counts from 0.15. It's unlimited, as in chemical vapour deposition, if it's over 30 or if a dose of the precursor by itself still deposits over a quarter as much after 200 to 1,900 s of it, on the shared steps, which lack any traps or routes that this cycle's add. That deposit may then still be changing, by tenfold or more. What one reactant deposits otherwise is named at about that share, and etching is a net loss of the metal. Such rates assume an endless supply of gas. Self-limited growth needn't be saturated, since the cycle may clear the residues that stop a reactant by itself. A window is where growth is self-limited, the metal's share of the deposit is within 9 at.% of the film's, the precursor doesn't go on depositing with its residues, and no foreign solid is named. One is named only if it's favoured at the end of every dose (in unlimited growth, of the precursor's), among the elements and the incomplete set of compounds, nearly all binary, that were calculated. The face also has to hold over one atom a nm² of each of its foreign elements, even if only in whole ligands, so a solid may be favoured within a window too. Of several, the one that gains most for each of its atoms is named, though another may be more stable. All four functionals put every checked deposition from a halide, a carbonyl or RuO4 too far uphill, by about half of its enthalpy's mean size, so a lack of growth, or etching, may be false even where they agree.", "doubt": "The precursor's carbon has no sink in the model's main runs, so any that stays shuts the face, and limits the growth by assumption. A lack of deposition by the precursor alone, or a window's upper end, is therefore no sign that it's stable. In the other limit, if its carbon can also become graphite with no barrier, which may be too easy, the precursor alone first goes on depositing at 350 °C in rev-vdW-DF2. Only bare C atoms and chains become graphite, so any other fragments can jam the face, and delay that by over 100 K.", "rev-vdW-DF2": {"outcomes": {"50 to 150 °C": "no growth of Ir", "175 to 300 °C": "no growth of Ir, with solid C favoured", "325 to 650 °C": "self-limited growth, with solid C favoured"}, "°C": [100, 150, 200, 250, 300, 350, 400], "Ir in a cycle": [0.0055, 0, 0, 0.011, 0.052, 0.37, 0.86], "Ir from the precursor alone, with no sink for its carbon": [0, 0, 0, 0, 0, 0, 0], "Ir from the precursor alone, if its residues can form solids, and its carbon graphite, with no barrier": [0, 0, 0, 0, 0, 0.86, 2.1], "C left in broken ligands by its first dose": [12, 14, 20, 20, 20, 20, 19], "at_300_°C_where_the_cycles_give_no_growth": {"left_on_each_nm2": {"CCHCHC*": 4.1, "I*": 3.9, "C*": 0.15}, "most_limiting_step": "CH3* + H* → CH4*, in the dose and purge of H2. Its barrier on the bare face is 0.71 eV. Made ten times faster both ways, it raises the growth a few cycles later from 0.052 to 0.24, the most of 38 tried that pile up no residue. Over the last 20 of 200 more cycles the mean growth is 0.24 with that haste, and 0.052 without."}}, "r²SCAN+rVV10": {"outcomes": {"50 to 125 °C": "no growth of Ir", "150 to 225 °C": "no growth of Ir, with solid C favoured", "250 to 325 °C": "no growth of Ir", "350 to 650 °C": "self-limited growth"}, "°C": [100, 150, 200, 250, 300, 350, 400], "Ir in a cycle": [0, 0, 0, 0, 0.038, 0.68, 1.3], "Ir from the precursor alone, with no sink for its carbon": [0, 0.015, 0, 0, 0, 0, 0], "Ir from the precursor alone, if its residues can form solids, and its carbon graphite, with no barrier": [0, 0.015, 0, 0, 0, 0, 0], "C left in broken ligands by its first dose": [12, 12, 19, 21, 21, 21, 20], "at_325_°C_where_the_cycles_give_no_growth": {"left_on_each_nm2": {"I*": 4.3, "CCHCHC*": 3.7, "C*": 0.38, "Ir(cyclo[CCH2CH2CHCHCH2CH2CH])*": 0.085}, "most_limiting_step": "CCHCHC* → CHCHC* + C*, in the dose and purge of H2. Its barrier on the bare face is 1.69 eV. Made ten times faster both ways, it raises the growth a few cycles later from 0.14 to 0.69, the most of 36 tried that pile up no residue. Over the last 20 of 200 more cycles the mean growth is 0.67 with that haste, and 0.14 without."}}, "optB88-vdW": {"outcomes": {"50 to 75 °C": "no growth of Ir", "100 to 250 °C": "no growth of Ir, with solid C favoured", "275 to 625 °C": "self-limited growth, with solid C favoured", "650 °C": "self-limited growth"}, "°C": [100, 150, 200, 250, 300, 350, 400], "Ir in a cycle": [0.0069, 0, 0, 0.05, 0.4, 0.95, 1.2], "Ir from the precursor alone, with no sink for its carbon": [0, 0, 0, 0, 0, 0, 0], "Ir from the precursor alone, if its residues can form solids, and its carbon graphite, with no barrier": [0, 0, 0, 0, 0, 1.9], "C left in broken ligands by its first dose": [11, 15, 21, 21, 21, 21, 20], "at_250_°C_where_the_cycles_give_no_growth": {"left_on_each_nm2": {"I*": 4.4, "CCHCHC*": 2.6, "CCH2CH2CCCHCHC*": 0.57, "CCHCHC(C)CHC*": 0.27}, "most_limiting_step": "CH3* + H* → CH4*, in the dose and purge of H2. Its barrier on the bare face is 0.77 eV. Made ten times faster both ways, it raises the growth a few cycles later from 0.05 to 0.11, the most of 28 tried that pile up no residue. Over the last 20 of 200 more cycles the mean growth is 0.1 with that haste, and 0.05 without."}}, "RPBE": {"outcomes": {"50 to 650 °C": "no growth of Ir"}, "°C": [100, 150, 200, 250, 300, 350, 400], "Ir in a cycle": [0, 0, 0, 0, 0, 0, 0], "Ir from the precursor alone, with no sink for its carbon": [0, 0, 0, 0, 0, 0, 0], "Ir from the precursor alone, if its residues can form solids, and its carbon graphite, with no barrier": [0, 0, 0, 0, 0, 0, 0], "C left in broken ligands by its first dose": [0, 0, 0, 0, 0, 0, 0], "at_400_°C_where_the_cycles_give_no_growth": {"left_on_each_nm2": {}}}, "rev-vdW-DF2, if every adsorbate crowds every other": {"50 to 175 °C": "no growth of Ir", "200 to 350 °C": "no growth of Ir, with solid C favoured", "375 to 550 °C": "self-limited growth, with solid C favoured", "575 to 650 °C": "self-limited growth"}, "rev-vdW-DF2, if a metal atom can join or leave the film with one halogen, as at a kink": {"50 to 150 °C": "no growth of Ir", "175 to 300 °C": "no growth of Ir, with solid C favoured", "325 to 650 °C": "self-limited growth, with solid C favoured"}}, "one_simulated_cycle": {"about": "Cycle 6 of rev-vdW-DF2's simulation at 375 °C, on each nm². Only the largest amounts are given.", "doses": [{"dose": "Ir(EtCp)(cod)", "gases_given_off_less_taken_up": {"H2(g)": 3.9, "Ir(EtCp)(cod)(g)": -0.65}, "left_after_its_purge": {"I*": 3.5, "CCHCHC*": 1.7, "CCHCHCCHC*": 1.6, "CCHCHC(C)CHC*": 0.41}}, {"dose": "HI", "gases_given_off_less_taken_up": {"HI(g)": -300000, "H2(g)": 150000, "I2(g)": 150000, "I(g)": 19, "C2H4(g)": 0.0059}, "left_after_its_purge": {"I*": 6.6, "CCHCHC*": 2.1, "CCHCHCCHC*": 1.6, "CCHCHC(C)CHC*": 0.23}}, {"dose": "H2", "gases_given_off_less_taken_up": {"H2(g)": -16, "CH4(g)": 7.7, "HI(g)": 3.0, "C2H4(g)": 1.0}, "left_after_its_purge": {"I*": 3.5, "C*": 2.2, "CCHCHC*": 1.6, "CCHCHC(C)CHC*": 0.077}}]}, "simulated_window_up_to_400_°C": {"rev-vdW-DF2": "none", "r²SCAN+rVV10": "350 to 400 °C", "optB88-vdW": "none", "RPBE": "none", "agreement": "The functionals disagree on whether there is one.", "rev-vdW-DF2, if every adsorbate crowds every other": "none", "rev-vdW-DF2, if a metal atom can join or leave the film with one halogen, as at a kink": "none", "what the precursor's own deposition leaves of each window if its carbon can also become graphite with no barrier": {"r²SCAN+rVV10": "350 to 400 °C"}, "self-limited growth, without the window's other conditions": {"rev-vdW-DF2": "325 to 400 °C", "r²SCAN+rVV10": "350 to 400 °C", "optB88-vdW": "275 to 400 °C", "RPBE": "none"}}}